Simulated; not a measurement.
{"property": "core-level binding energies and their shifts (XPS)", "surface": "bare monoclinic HfO₂(-111)", "species": "MoF6 (molybdenum hexafluoride), adsorbed whole. Its Mo is bonded to 1 O of the surface; 3 of its F are each bonded to 1 Hf of the surface.", "structure_from": "r²SCAN+rVV10 in our DFT code relaxed it, after a search with a learned potential. It's the lowest structure found in which the adsorbate stays whole, but the search also met a lower product of a reaction. In that functional it lies at -2.81 eV from the clean slab and the free adsorbate.", "series": ["Core levels after adsorption of compounds of Mo on bare monoclinic HfO₂(-111), changing the ligands", "Core levels after adsorption of the compounds MF6 on bare monoclinic HfO₂(-111), changing the central atom M", "Core levels after adsorption of MoF6 on bare oxides, changing the oxide", "Core levels after adsorption of MoF6 on monoclinic HfO₂(-111), changing how the surface is ended"], "slab": "The slab was cut from the bulk crystal, with 3 trilayers, of which the lowest is held. Its back is bare and relaxed. Here its cell has 72 O, 36 Hf, Mo and 6 F in all, on 1.31 nm², which makes 0.76 of the added species per nm².", "definition": "A binding energy is the energy that takes one electron out of that atom's core shell, with the other electrons relaxed and the nuclei held, as in the main line of an X-ray photoelectron spectrum (XPS). It counts from the clean face's vacuum level, with the substrate's own lines held where they are on the clean face, as spectra are aligned in practice. A measured spectrum counts from the sample's Fermi level, and so lies several eV lower, so it's the distances between the lines here, the substrate's included, that compare with one. A shift is this line less the other, so that a positive one is a higher binding energy. Its initial-state part is the change in the depth of the shell's Kohn–Sham level without a hole, and its final-state part is the rest, which is negative where the hole is better screened. Satellites, multiplets and vibrations are left out.", "method": "Plane-wave PAW DFT in VASP 6.6.1, in r²SCAN, HSE06 and PBEsol, all on that one structure, with a cutoff of 450 eV, real-space projectors, Gaussian smearing of 0.05 eV, the Γ point, and the Coulomb kernel cut off across the vacuum. The PAW files are O, Hf_sv_GW, Mo_sv and F. Each energy is the difference of two self-consistent total energies, with and without the hole (ΔSCF). The hole is spherical and has no spin, and the rest of the core is frozen. The runs have no spin. The electron leaves the slab. Our own classical correction turns the thin slab, with a hole in every cell, into a thick solid with one hole. It treats the hole as a charge in a layered dielectric (after Komsa and Pasquarello, Phys. Rev. Lett. 110, 095505, 2013), whose permittivity is the slab's own answer to a field in r²SCAN. With a hole the bands' fillings are held, with few or no empty bands, so VASP's warnings of too few bands and of their order are expected. The energy is minimised until a step gains under 3 meV, or for at most 16 steps (twice, if those still gain over 30), in PBEsol from the ground state's orbitals, and then in each other functional from the last one's. That aims at the state which grows out of the ground state, though where the hole pulls an empty level down, electrons can drift into it. Charges are Bader's, from critic2, and count the hole's own. They're only a rough guide to a shift, since a hole makes its atom's basin swell, and the border between two atoms of one element moves easily. So a species' gain of Bader electrons overstates what the hole draws from the slab, most of all where its atom is bonded to the surface. A bond here is a distance within about 0.4 Å of the sum of two covalent radii.", "scale": "", "known_errors": "Our lab check was on OH, water and small molecules on oxides, half of them on TiO₂. r²SCAN missed 14 measured shifts between two lines of one element in one sample by 0.30 eV on average, or 11% of their mean size (HSE06 by 0.31 eV and PBEsol by 0.29 eV), and by 1.1 at most, and had the right sign in 14 of the 14 of 0.2 eV or more. It missed 4 distances between lines of unlike elements by 0.34 eV on average, or 0.16% (HSE06 by 0.26 eV and PBEsol by 0.53 eV), and by 0.5 at most. That met our own marks. It had no case like this one, with such a species on this sort of substrate, so these values' errors may be larger. A transition metal's own line in a compound is less sure: r²SCAN missed 6 measured shifts of Ti, Cr, Fe and Co between gases by 0.45 eV on average, or 18% (HSE06 by 0.30 eV). The scale of Mo and Hf is set in a metallic crystal, and carries over to other materials less well. On such scales r²SCAN's binding energies of gases were off from measurements by -0.1 to +0.1 eV for Sn, -1.2 to -0.3 eV for Ti, -1.1 to -0.3 eV for Cr, +0.3 to +0.4 eV for Fe and +0.2 to +0.9 eV for Co (at most 0.3%), and no other element was tested. A distance between such a line and another element's has that error too, and shifts between like compounds should be surer. On the molecules by which we chose the PAW files, r²SCAN's shifts differed on average from those of all-electron PySCF, whose whole core relaxes, by 0.17 eV for Mo (3%; 4 molecules; 0.04 eV in the final-state part alone), 0.03 eV for F (3%; 8 molecules; 0.01 eV in the final-state part alone), 0.04 eV for Hf (2%; 3 molecules; 0.25 eV in the final-state part alone) and 0.03 eV for O (2%; 8 molecules; 0.05 eV in the final-state part alone). In tests on a few insulators and semiconductors, a line moved by 0.03 eV on average and 0.16 at most with the holes twice as far apart, at the same coverage (21 holes, in PBEsol); by 0.03 eV on average and 0.10 at most with a thicker slab (9 holes, in PBEsol); by 0.01 eV on average and 0.08 at most with a finer k-mesh (15 holes, in PBEsol); by 0.03 eV on average and 0.13 at most with a cutoff of 600 eV and exact projectors (9 holes, in r²SCAN). Between our thin slabs of one compound, the distance of the substrate's own lines from each other varies by up to about 0.4 eV (0.7 in SrTiO₃). No shift of a surface species from a free molecule was checked against measurements, and such a one also has the error of the face's vacuum level. The lines are for this coverage, and include the field of the species in the other cells. In three PBEsol tests outside metals, a quarter of the coverage moved a line by 0.14 to 0.37 eV, or 14 to 27% of the species' change to the vacuum level. A line also depends on its structure: bonds 0.02 Å shorter moved one molecule's Hf 4f by 0.22 eV.", "substrate": {"about": "Its own lines are of a hole on one atom near the clean slab's middle, which is only 4 Å under its outermost atoms, moved by their initial-state shifts to the mean of that element's atoms there.", "binding_energy_eV": {"Hf 4f7/2": {"r²SCAN": 21.57, "HSE06": 21.54, "PBEsol": 21.24}, "O 1s": {"r²SCAN": 535.48, "HSE06": 535.48, "PBEsol": 535.65}}, "standard_deviation_of_those_atoms'_levels_in_r²SCAN_eV": {"Hf": 0.1, "O": 0.33}, "electronic_permittivity_in_the_slab's_middle_in_r²SCAN": 4.5, "change_of_the_vacuum_level_from_the_clean_face's_in_r²SCAN_eV": 0.45}, "lines": [{"line": "Mo 3d5/2", "atom": "Mo1", "which_is": "Mo in MoF6, bonded to 6 F, and to O of the surface", "atoms_like_it_with_itself": 1, "bond_lengths_ang": {"F": [1.81, 1.82, 1.84, 2.0, 2.01, 2.11], "surface O": [1.84]}, "height_over_the_clean_face's_outermost_heavy_atom_ang": 1.5, "binding_energy_eV": {"r²SCAN": null, "HSE06": null, "PBEsol": null}}, {"line": "F 1s", "atom": "F2", "which_is": "F in MoF6, bonded to Mo, and to Hf of the surface", "atoms_like_it_with_itself": 3, "bond_lengths_ang": {"Mo": [2.01], "surface Hf": [2.18]}, "height_over_the_clean_face's_outermost_heavy_atom_ang": 1.1, "binding_energy_eV": {"r²SCAN": 690.83, "HSE06": 690.89, "PBEsol": 690.79}, "shifts": [{"from": "free MoF6's F bonded to Mo", "eV": {"r²SCAN": -2.31, "HSE06": -2.32, "PBEsol": -2.3}, "initial-state_part_in_r²SCAN_eV": -1.13, "final-state_part_in_r²SCAN_eV": -1.18}], "in_r²SCAN": {"bader_charge_without_and_with_the_hole_e": [-0.67, 0.0], "species'_gain_of_bader_electrons_with_the_hole": 0.26, "range_of_the_like_atoms'_initial-state_shifts_from_this_one_eV": [-0.19, 0.0], "correction_for_the_hole's_images_already_included_eV": 2.45}}, {"line": "F 1s", "atom": "F3", "which_is": "F in MoF6, bonded to Mo", "atoms_like_it_with_itself": 1, "bond_lengths_ang": {"Mo": [1.84]}, "height_over_the_clean_face's_outermost_heavy_atom_ang": 2.9, "doubt": "Its energy was slow to settle, probably as electrons drifted into a level that the hole pulls down. So every functional's value may include some or all of that transfer, and a measured line may be split, or lie higher. ", "binding_energy_eV": {"r²SCAN": 690.32, "HSE06": 690.48, "PBEsol": 690.33}, "shifts": [{"from": "free MoF6's F bonded to Mo", "eV": {"r²SCAN": -2.82, "HSE06": -2.73, "PBEsol": -2.77}, "initial-state_part_in_r²SCAN_eV": -1.12, "final-state_part_in_r²SCAN_eV": -1.7}], "in_r²SCAN": {"bader_charge_without_and_with_the_hole_e": [-0.52, 0.06], "species'_gain_of_bader_electrons_with_the_hole": 0.48, "correction_for_the_hole's_images_already_included_eV": 2.58}}, {"line": "F 1s", "atom": "F4", "which_is": "F in MoF6, bonded to Mo", "atoms_like_it_with_itself": 2, "bond_lengths_ang": {"Mo": [1.82]}, "height_over_the_clean_face's_outermost_heavy_atom_ang": 1.9, "doubt": "Its energy was slow to settle, probably as electrons drifted into a level that the hole pulls down. So every functional's value may include some or all of that transfer, and a measured line may be split, or lie higher. ", "binding_energy_eV": {"r²SCAN": 690.9, "HSE06": 691.07, "PBEsol": 690.86}, "shifts": [{"from": "free MoF6's F bonded to Mo", "eV": {"r²SCAN": -2.25, "HSE06": -2.14, "PBEsol": -2.24}, "initial-state_part_in_r²SCAN_eV": -0.44, "final-state_part_in_r²SCAN_eV": -1.81}], "in_r²SCAN": {"bader_charge_without_and_with_the_hole_e": [-0.51, 0.06], "species'_gain_of_bader_electrons_with_the_hole": 0.42, "correction_for_the_hole's_images_already_included_eV": 2.49}}, {"line": "Hf 4f7/2", "atom": "Hf5", "which_is": "surface Hf bonded to 6 O, and to F of the species", "atoms_like_it_with_itself": 1, "bond_lengths_ang": {"O": [1.98, 2.0, 2.04, 2.21, 2.24, 2.55], "species F": [2.18]}, "height_over_the_clean_face's_outermost_heavy_atom_ang": -0.8, "binding_energy_eV": {"r²SCAN": 21.52, "HSE06": 21.51, "PBEsol": 21.2}, "shifts": [{"from": "the substrate's own line", "eV": {"r²SCAN": -0.05, "HSE06": -0.03, "PBEsol": -0.04}, "initial-state_part_in_r²SCAN_eV": -0.24, "final-state_part_in_r²SCAN_eV": 0.19}], "in_r²SCAN": {"bader_charge_without_and_with_the_hole_e": [2.63, 2.8], "correction_for_the_hole's_images_already_included_eV": 2.25}}, {"line": "Hf 4f7/2", "atom": "Hf6", "which_is": "surface Hf bonded to 6 O, and to F of the species", "atoms_like_it_with_itself": 2, "bond_lengths_ang": {"O": [2.03, 2.04, 2.05, 2.09, 2.27, 2.28], "species F": [2.24]}, "height_over_the_clean_face's_outermost_heavy_atom_ang": -1.1, "binding_energy_eV": {"r²SCAN": 21.82, "HSE06": 21.83, "PBEsol": 21.47}, "shifts": [{"from": "the substrate's own line", "eV": {"r²SCAN": 0.26, "HSE06": 0.29, "PBEsol": 0.23}, "initial-state_part_in_r²SCAN_eV": 0.13, "final-state_part_in_r²SCAN_eV": 0.13}], "in_r²SCAN": {"bader_charge_without_and_with_the_hole_e": [2.65, 2.8], "range_of_the_like_atoms'_initial-state_shifts_from_this_one_eV": [0.0, 0.08], "correction_for_the_hole's_images_already_included_eV": 2.23}}, {"line": "O 1s", "atom": "O7", "which_is": "surface O bonded to 3 Hf, and to Mo of the species", "atoms_like_it_with_itself": 1, "bond_lengths_ang": {"Hf": [2.28, 2.42, 2.55], "species Mo": [1.84]}, "height_over_the_clean_face's_outermost_heavy_atom_ang": -0.3, "rerun": "So r²SCAN and HSE06 were run again from r²SCAN's own ground state, which stops sooner, with less of that transfer, and those are the values here. Where a transfer is real, the first value may be the better one. PBEsol's correction for the images takes the new dipole too. At first r²SCAN gave 537.14 eV.", "doubt": "Its energy was slow to settle, probably as electrons drifted into a level that the hole pulls down. So every functional's value may include some or all of that transfer, and a measured line may be split, or lie higher. ", "binding_energy_eV": {"r²SCAN": 537.25, "HSE06": 537.4, "PBEsol": 537.27}, "shifts": [{"from": "the substrate's own line", "eV": {"r²SCAN": 1.77, "HSE06": 1.91, "PBEsol": 1.62}, "initial-state_part_in_r²SCAN_eV": 1.84, "final-state_part_in_r²SCAN_eV": -0.07}], "in_r²SCAN": {"bader_charge_without_and_with_the_hole_e": [-1.1, -0.73], "correction_for_the_hole's_images_already_included_eV": 2.41}}], "agreement_of_the_functionals": {"shifts_whose_sign_they_agree_on": 5, "shifts_whose_sign_they_disagree_on": 0, "other_shifts_within_0.1_eV_of_zero_in_one_or_more": 1, "their_mean_span": "0.10 eV, or 6% of the shifts' mean size"}, "clean_face's_top_atoms'_binding_energies_in_r²SCAN_eV": ["O bonded to 2 Hf, 0.0 Å deep: 534.35", "Hf bonded to 6 O, 1.4 Å deep: 21.67", "O bonded to 3 Hf, 0.5 Å deep: 535.17", "Hf bonded to 7 O, 1.4 Å deep: 21.33", "O bonded to 4 Hf, 2.2 Å deep: 535.37", "O bonded to 3 Hf, 1.0 Å deep: 535.04", "O bonded to 3 Hf, 2.5 Å deep: 535.28"], "structure": {"about": "In Å, with z along the outward normal. The atoms with lines are numbered, and the rest of the species and the slab's nearest atoms follow.", "cell_ang": [[11.87, 0.0, 0.0], [-4.945, 11.033, 0.0], [0.0, 0.0, 22.0]], "atoms": ["Mo1 0.00 0.00 0.00", "F2 0.41 1.93 -0.39", "F3 -0.76 0.84 1.45", "F4 -1.21 -1.31 0.38", "Hf5 1.33 2.24 -2.34", "Hf6 0.71 -2.05 -2.60", "O7 0.18 0.03 -1.83", "F 1.54 0.13 0.95", "F 0.97 -1.71 -0.40", "F -1.81 0.78 -0.76", "O 2.81 1.23 -1.50", "O 2.56 3.81 -2.44", "O 0.69 -2.24 -4.62", "O 2.15 1.30 -3.96", "O 1.91 -3.70 -2.47", "O -0.56 -3.53 -1.97", "O 2.68 -1.33 -2.66", "Hf -1.93 0.63 -2.86", "O 0.14 4.08 -2.00", "O -0.57 2.08 -3.51", "O -1.32 -1.35 -3.34", "O -3.83 0.07 -2.61", "O -3.02 2.41 -2.79", "O -3.49 -2.42 -1.51", "Hf 3.82 0.37 -2.94", "Hf 3.81 -3.08 -2.97", "Hf 0.59 -5.37 -2.40", "Hf 1.31 5.58 -2.68", "Hf -2.42 -3.28 -2.91", "Hf -1.04 -1.33 -5.49"]}, "run_times": ["the ground state of a slab in VASP, in PBEsol and then r²SCAN and then HSE06, with its answer to a field (115 atoms): 3,039 s on 16 vCPUs (AMD EPYC).", "a core hole of a slab in VASP, in PBEsol and then r²SCAN and then HSE06, 7 runs (115 atoms): 1,759 to 3,381 s each on 16 vCPUs (AMD EPYC, Intel Xeon).", "a core hole of a slab in VASP, in r²SCAN and then HSE06, 2 runs (115 atoms): 2,338 to 2,436 s each on 16 vCPUs (AMD EPYC)."]}